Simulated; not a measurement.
{"formula": "PdAu4Zn", "space_group": "C2/m", "property": "Mössbauer parameters", "of": {"nucleus": "197Au"}, "method": {"name": "r²SCAN", "program": "dft", "known_error": "Those of linear gold(I) were 11 to 38% too small, and those of square-planar gold(III) up to 1.9 mm/s off, most of all where the measured one is near zero."}, "notes": ["Spin–orbit coupling is left out, which can move the gradients at and beside Au. In our tests it moved some heavy elements' by next to nothing, and Bi's in Bi₂Se₃ by over half."], "structure": {"cell": {"a": 9.103, "b": 4.016, "c": 5.704, "beta": 108.9}, "sites": [["Pd", "2a", 0, 0, 0], ["Au", "4i", 0.3345, 0, 0.6676], ["Au", "4i", 0.3391, 0, 0.1742], ["Zn", "2c", 0, 0, 0.5]], "relaxed_in": "r²SCAN", "starting_structure": "a calculated one from the Alexandria database"}, "values": {"sites": {"Au1": {"isomer_shift_mm_per_s": null, "quadrupole_splitting_mm_per_s": 0.8, "Vzz_1e21_V_per_m2": 6.9, "asymmetry": 0.74, "Vzz_axis": "at 34° to its shortest bond (to Au)"}, "Au2": {"isomer_shift_mm_per_s": null, "quadrupole_splitting_mm_per_s": -0.89, "Vzz_1e21_V_per_m2": -8.37, "asymmetry": 0.1, "Vzz_axis": "at 89° to its shortest bond (to Zn)"}}}, "ground_state": {"method": "r²SCAN", "program": "dft", "energy_above_hull_meV_per_atom": 32, "magnetic_order": "none"}, "notes_on_the_results": {"notes": ["The parameters are for atoms at rest. Velocities are for the γ ray of 77.3 keV. The splitting has the sign of eQVzz, for the ground level's tabulated quadrupole moment Q of +547 mb (Stone, IAEA, INDC(NDS)-0833, 2021). A site's number counts its element's sites in the structure's order.", "At Au1 the isomer shift comes out as +0.13 mm/s.", "At Au2 the isomer shift comes out as +0.38 mm/s.", "By Löwdin's projections in the DFT code, Au1's d orbitals hold 9.76 electrons, and dxy + dx²−y² − (dxz + dyz)/2 − dz² is 0.00, with z along the axis of Vzz; Au2's d orbitals hold 9.78 electrons, and dxy + dx²−y² − (dxz + dyz)/2 − dz² is +0.01, with z along the axis of Vzz. These counts move charge from anions to cations, so they compare only between sites with like neighbours, and to about 0.03 electron. A positive imbalance makes Vzz more positive, but uneven p orbitals, which aren't counted, often outweigh it.", "The isomer shift is against a source in Pt, from the density at the nucleus by a straight line that is fitted to the measured shifts of 12 sites. It misses those by nearly a fifth of their range, so the shift isn't given as a value."]}, "run_times": {"this_property": ["r²SCAN single point with electric field gradients (6 atoms, 4,080 k-points): 72 s on 16 vCPUs (Intel Xeon).", "r²SCAN single point with electric field gradients on a coarser k-mesh as a check (6 atoms, 1,944 k-points): 1.8 min on 4 vCPUs (Intel Xeon).", "r²SCAN single point (6 atoms, 972 k-points): 44 s on 4 vCPUs (AMD EPYC).", "Together these used 29 vCPU-minutes."]}}